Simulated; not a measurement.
{"formula": "Ca2U2O7", "space_group": "P-1", "property": "orbital make-up of the electronic states", "method": {"name": "r²SCAN+U (U = 1 eV on uranium), with Löwdin's projections of the states", "program": "dft", "known_error": "We haven't tested it with a U on an f shell, and without a U another choice of orbitals often changes a share by 10 to 60% of itself, and typically moves a centre by 0.1 eV, or by 0.3 for an early metal's d and 0.7 for a metal's p."}, "notes": ["The DFT code projects the states on free atoms' orbitals, made orthogonal by Löwdin's method, and our own script averages over energy, so counts and shares are approximate.", "A shell's centre is the mean energy of the middle 80% of its filled states, over all its element's atoms, and its marks are the means around their 10% and 90% points. Its count includes its share of the bonds, so a formally empty shell has one too.", "What a shell has below the lowest energy that is counted, as in the 2s bands of N, O and F, is left out, so its count can be short.", "Energies are from the valence-band top, and states are counted down to −12 eV. A shell may have gaps between its marks, so its centre is a mean and needn't be a level. Weight in a distant band can pull a mark far out, and the centre too.", "The U lowers the filled states of the shell that it acts on and raises the empty ones, so these figures depend on its size.", "In reality the 5f states of U are much changed by spin–orbit coupling and by correlation, which are left out, so their figures are only a rough guide.", "The shares of the highest filled and the lowest empty state are means over any states that are degenerate with them. Those within 0.3 eV can differ, since a flatter band nearby can outweigh that state.", "The rest of the states lies in shells that aren't named, such as most elements' outer s, or in no orbital, as between the atoms. Most metals' empty p shells aren't projected on, so their neighbours' counts and shares take in part of that weight.", "The empty d shell of Ca is projected on for the shares, and not for the counts.", "The d shells of Ca and U are wide enough to take in part of the neighbours' states, so their weight in the filled states can be too high.", "The remaining notes are on the crystal's structure and ground state.", "The ground state's moments on uranium are the spins alone, without the orbital moments that spin–orbit coupling brings. The real moments on uranium, and their order, may be quite different, or they may vanish.", "In our tests on UO₂, CeO₂ and CeF₃, the gap in r²SCAN+U was about 1 to 3 eV too narrow (against the measured gaps in Chen and Kaltsoyannis, J. Phys. Chem. C 126, 11426, 2022; Lukens et al., Chemical Science, 2023; and Itoh et al., Journal of Luminescence, 2009).", "With spin–orbit coupling a gap in r²SCAN+U is usually too narrow, so it needn't be nearer the real one than the gap without.", "r²SCAN+U can choose the wrong magnetic order, or give one to a crystal that really has none."], "caution": "The crystal's structure or ground state is in some doubt; see the notes after the results.", "structure": {"cell": {"a": 6.383, "b": 6.858, "c": 7.855, "alpha": 89.66, "beta": 72.17, "gamma": 79.62}, "sites": [["Ca", "2i", 0.469, 0.2577, 0.3802], ["Ca", "2i", 0.4931, 0.2356, 0.8769], ["U", "1a", 0, 0, 0], ["U", "1b", 0, 0, 0.5], ["U", "2i", 0.013, 0.5276, 0.2461], ["O", "2i", 0.0647, 0.3016, 0.0244], ["O", "2i", 0.067, 0.3054, 0.4456], ["O", "2i", 0.0713, 0.8663, 0.2298], ["O", "2i", 0.3153, 0.4459, 0.6714], ["O", "2i", 0.3323, 0.9223, 0.4464], ["O", "2i", 0.3407, 0.4795, 0.1682], ["O", "2i", 0.3466, 0.9288, 0.8889]], "relaxed_in": "r²SCAN+U (U = 1 eV on uranium)", "starting_structure": "a guess, made by putting other elements into another crystal's structure, and relaxing or resizing it with learned potentials"}, "values": {"filled_shells": {"U 6d": {"electrons_per_atom": 1.6, "centre_eV": -4.52, "lower_mark_eV": -5.5, "upper_mark_eV": -3.2}, "U 5f": {"electrons_per_atom": 2.6, "centre_eV": -1.91, "lower_mark_eV": -4.0, "upper_mark_eV": -0.1}, "O 2p": {"electrons_per_atom": 4.8, "centre_eV": -3.46, "lower_mark_eV": -5.0, "upper_mark_eV": -2.1}}, "shares_within_0.3_eV_of_the_valence_band_top_percent": {"U 5f": 97, "O 2p": 2}, "shares_within_0.3_eV_of_the_conduction_band_bottom_percent": {"U 5f": 93, "O 2p": 3, "U 6d": 2, "the rest": 2}, "shares_of_the_highest_filled_state_percent": {"U 5f": 98, "O 2p": 1}, "shares_of_the_lowest_empty_state_percent": {"U 5f": 98, "U 6d": 1, "O 2p": 1}, "other_spins_edge_below_the_valence_band_top_eV": 1.26, "other_spins_edge_above_the_conduction_band_bottom_eV": 0.52, "top_and_bottom_have_opposite_spins": false}, "ground_state": {"method": "r²SCAN+U", "program": "dft", "energy_above_hull_meV_per_atom": 0, "magnetic_order": "ferromagnetic", "kind_of_order_is_decided_in_this_method": false}, "notes_on_the_results": {"notes": ["The remaining notes are on the crystal's structure and ground state.", "The magnetic order is undecided, since the lowest states are too close to rank with confidence.", "The gap depends on the order: in r²SCAN+U and on the same k-points, another state, with opposed spins and no net moment, has a gap that is 0.19 eV wider.", "The electrons with a U may settle in several states, and this is the lowest that a search found in this cell."]}, "run_times": {"this_property": ["r²SCAN+U single point with density of states, 2 runs (22 atoms, 80 k-points, 720-point k-mesh for the density of states, spin-polarised): 4.8 to 6.6 min each on 16 vCPUs (Intel Xeon).", "Of these, the runs added for the analysis of the shells (methods run: r²SCAN+U) used 76 vCPU-minutes.", "Of these, the runs added for the analysis of the band edges (methods run: r²SCAN+U) used 1.8 vCPU-hours.", "A calculation may also rest on runs that weren't added for it."]}}